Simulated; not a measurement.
{"property": "hyperfine couplings of a paramagnetic defect, as ESR and ENDOR would see them", "host": "monoclinic HfO₂", "formula": "HfO2", "defect": "Ti on a site of Hf next to an interstitial O", "symbol": "Ti_Hf–O_i", "charge": -1, "spin_S": "1/2", "method": "Every coupling is calculated by DFT, and not measured, in the plane-wave PAW program VASP 6.6.1 (a patched build), with the tensors as in Szász, Hornos, Marsman and Gali (Phys. Rev. B 88, 075202). Each is under its method's name: the screened hybrid HSE06; DD-PBE0, an unscreened hybrid with a share of 1/ε∞ = 0.22 of exact exchange (with ε∞ from r²SCAN in our DFT code); the meta-GGA r²SCAN; or the GGA PBEsol. With less exact exchange a trapped carrier tends to spread further. The cell has 144 sites, on r²SCAN's lattice from our DFT code, with the Γ point alone, a cutoff of 400 eV and the PAW files Hf_sv, O and Ti_sv. The starting structure and the spin came from an earlier search over sites, shapes and spins, in r²SCAN and HSE06 in our DFT code. HSE06 relaxed it at that spin, aiming at forces under 0.05 eV/Å. Each method was then made self-consistent at that one structure and spin, from HSE06's orbitals. The contact term includes VASP's perturbative term for the core's polarisation at O and Ti, which VASP finds with a GGA's potential in every method. It leaves out the frozen core's polarisation at Hf. No quadrupole coupling is given for Hf, as the field gradient there depends too much on the PAW file or on spin–orbit coupling. The calculation is scalar-relativistic, with no spin–orbit coupling, and so has no g shift and no orbital term. It has no vibrations either. Nuclear spins, moments and abundances are from EasySpin's table, after Stone (IAEA INDC(NDS)-0658 and 0650).", "lab_check": "For nuclei other than transition-metal guests' own, the method passed its check against 73 measured couplings of 45 centres: HSE06's median error in a coupling's size was 7%, with 65 within 30%. DD-PBE0's was 7%, r²SCAN's 10% and PBEsol's 19%. HSE06's median error in 16 measured quadrupole couplings' sizes was 8%, and 58 of 71 centres had the point group of their source's model. Signs weren't checked, and many of the measured values were read from abstracts or from others' tables. Another 8 measured centres have no finished calculation.", "known_error": "In tests in HSE06 on a few centres, the largest coupling of the atom with the most spin changed by up to 7% in a cell twice as large (5 centres, in SiC, AlN, Si₃N₄ and HfO₂), by up to 3% with a higher cutoff and finer grids (9 centres), and by under 1% when relaxed further (10). In the first two of those tests, weaker couplings changed by up to 11% and 6%. All of those were at the Γ point. For five more centres in smaller cells of InGaZnO₄, In₂O₃ and ZnO, three of them at a mean-value point, the higher cutoff and finer grids changed none by over 4%. In narrower gaps the spin reaches further, and the errors are larger: for Se⁺ in Si, in PBEsol, 512 sites on a mesh changed the nearest Si's coupling by about 20%, and a weaker one by over a factor of two. Each PAW file was tested on a few small radicals or free ions, against all-electron X2C in PySCF in the same functional, with the coupling's operator by our own code. Each isotope below has VASP's error in a for the worst test with s-like spin, and for the worst with pure p or d spin, whose a comes from polarisation alone, where there was such a test. Those errors are percentages of the all-electron HSE06 value, and a positive one lies on the side away from zero. With p or d spin, much of r²SCAN's and PBEsol's difference from HSE06 in a is this error in the core's treatment, so b and the atoms' spins compare the functionals more fairly. The field gradients weren't tested in that way. Quadrupole couplings of B, Zn, Ga, Ge and In may be somewhat off. Searching 61 defects again, with three times the random moves, found a lower state at 7 of their 183 stable charges (4%).", "definitions": "Couplings are for H = S·A·I, with the state's whole spin S, and include the sign of the isotope's magnetic moment. The isotropic part a is the contact term. The axial part b is half of the dipolar principal value of largest size, so an axial tensor has a + 2b along its axis and a − b across it. At g = 2, 28.0 MHz splits a line by 1 mT. Vzz is the electric field gradient's principal value of largest size, and η is |Vxx − Vyy|/|Vzz|. In the methods other than HSE06, b and Vzz are from the principal values whose axes lie nearest to HSE06's. An atom's spin is the net spin, in electrons, of all the space that is nearer to it than to any other atom, so a vacancy's is shared among its neighbours. The parts by angular momentum are those within its PAW sphere, which misses much of a diffuse orbital and can take in some of a neighbour's. Places are in Å from the defect's middle. They and the axes are in the Cartesian frame of the primitive cell below. A small v is a vacancy.", "notes": ["In the search this charge was never the lowest, at any Fermi level in the gap, so it would be seen only out of equilibrium, as after light or irradiation."], "structure_in_HSE06": {"in_words": "One O lies between the sites, with 5 O at 2.03 to 2.63 Å and 3 Hf at 2.12 to 2.32 Å. One Ti lies on a 7-fold site of Hf, with 7 O at 1.86 to 2.52 Å. Those two atoms are 3.61 Å apart.", "atoms_as_element_x_y_z_spin": ["O -0.16 -0.04 -1.80 0.59", "Ti 0.16 0.04 1.80 0.00", "O -0.97 -1.16 2.65 0.00", "O -0.63 -0.83 0.32 0.01", "O -1.29 1.25 1.42 0.00", "O 0.13 -1.60 -3.08 0.39", "O 1.78 -0.83 0.77 0.00", "Hf 1.09 0.24 -3.49 -0.02", "O 1.38 -0.86 3.35 0.00", "Hf 0.67 -1.87 -0.94 -0.01", "O 0.93 1.62 3.10 0.00", "Hf -1.97 0.54 -0.48 0.00", "O 1.40 1.79 0.46 0.00", "O -1.04 2.23 -1.14 0.03", "O -0.55 1.41 -3.90 0.00", "O 2.34 -0.86 -1.86 0.00", "O 1.85 1.72 -2.13 0.00", "O -2.83 -0.87 -1.87 0.00"]}, "spin_on_all_atoms_by_element": {"HSE06": {"Hf": -0.04, "O": 1.04, "Ti": 0.0}, "DD-PBE0": {"Hf": -0.04, "O": 1.04, "Ti": 0.0}, "r²SCAN": {"Hf": -0.04, "O": 1.04, "Ti": 0.0}, "PBEsol": {"Hf": -0.02, "O": 1.02, "Ti": 0.0}}, "isotopes": {"¹⁷O": {"I": "5/2", "γ/2π_MHz/T": -5.774, "Q_barn": -0.0256, "natural_abundance_percent": 0.038, "tests_on_radicals": {"with s-like spin": {"all_electron_a_in_HSE06_MHz": -275, "VASP's_error_percent": {"HSE06": 3, "r²SCAN": 15, "PBEsol": 6}}, "with pure p spin": {"all_electron_a_in_HSE06_MHz": -58.8, "VASP's_error_percent": {"HSE06": 5, "r²SCAN": 69, "PBEsol": 19}}, "VASP's_error_in_b_in_HSE06_percent": 2}}, "⁴⁷Ti": {"I": "5/2", "γ/2π_MHz/T": -2.404, "Q_barn": 0.302, "natural_abundance_percent": 7.44, "tests_on_radicals": {"with pure d spin": {"all_electron_a_in_HSE06_MHz": 54.8, "VASP's_error_percent": {"HSE06": 21, "r²SCAN": -7}}, "with s-like spin": {"all_electron_a_in_HSE06_MHz": -40.1, "VASP's_error_percent": {"HSE06": -18, "r²SCAN": 28, "PBEsol": -20}}, "VASP's_error_in_b_in_HSE06_percent": 6}}, "¹⁷⁷Hf": {"I": "7/2", "γ/2π_MHz/T": 1.728, "Q_barn": 3.37, "natural_abundance_percent": 18.6, "tests_on_radicals": {"with pure d spin": "none", "with s-like spin": {"all_electron_a_in_HSE06_MHz": 511, "VASP's_error_percent": {"HSE06": 10, "r²SCAN": 10, "PBEsol": 12}}, "VASP's_error_in_b_in_HSE06_percent": -7}}}, "about_the_shells": "No symmetry was imposed on the runs. The approximate point group has those of the crystal's operations that keep the nearby atoms within 0.07 Å (0.2 Å in a flexible network, if its bonds match), and the main spins and their couplings within 15%, in HSE06 or on a mesh if one was run. Spins and tensors are averaged over it, since the supercell and its k-point often have less symmetry than the defect. Where they split like nuclei by more than that, the group found is too low. A shell is the nuclei of one element that lie about as far from the defect's middle and whose principal values match within about 5% of the largest, by symmetry or by chance. Its values are their mean, and its place, neighbours and axis are those of one of them. Only the defect's own atoms, those with the most spin and the most strongly coupled are given, and none that lies nearly as close to the defect's image in the next cell. The values are for one frozen structure, whose spin can be gathered on fewer atoms than ESR finds. A real centre that hops or tunnels between like distortions shows their average, and one on another of the host's sites may differ.", "approximate_point_group": "C1", "shells": [{"nucleus": "¹⁷O", "count": 1, "role": "the defect's own and the one with the most spin in HSE06", "place_Å": "-0.16 -0.04 -1.80", "neighbours": "2 O at 2.03 to 2.30 Å and 3 Hf at 2.12 to 2.32 Å", "spin_on_each_atom": {"HSE06": 0.59, "DD-PBE0": 0.583, "r²SCAN": 0.564, "PBEsol": 0.522}, "spin_in_its_sphere_in_HSE06": {"s": 0.011, "p": 0.508}, "isotropic_a_MHz": {"HSE06": -58.2, "DD-PBE0": -54.9, "r²SCAN": -88.3, "PBEsol": -37.4}, "core's_part_of_a_in_HSE06_MHz": 83.5, "axial_b_MHz": {"HSE06": -95.9, "DD-PBE0": -94.9, "r²SCAN": -92.2, "PBEsol": -82.8}, "principal_values_in_HSE06_MHz": [-250, 38.0, 37.4], "axis_of_b_in_HSE06": "0.15 0.75 0.64", "quadrupole_coupling_eQVzz/h_MHz": {"HSE06": -8.63, "DD-PBE0": -8.5, "r²SCAN": -8.03, "PBEsol": -7.0}, "η_in_HSE06": 0.26}, {"nucleus": "⁴⁷Ti", "count": 1, "role": "the defect's own", "place_Å": "0.16 0.04 1.80", "from_the_nearest_atom_with_the_most_spin_Å": 3.61, "neighbours": "7 O at 1.86 to 2.52 Å", "spin_on_each_atom": {"HSE06": -0.001, "DD-PBE0": -0.001, "r²SCAN": -0.001, "PBEsol": -0.001}, "spin_in_its_sphere_in_HSE06": {"d": -0.001}, "isotropic_a_MHz": {"HSE06": -0.12, "DD-PBE0": -0.12, "r²SCAN": -0.12, "PBEsol": -0.2}, "core's_part_of_a_in_HSE06_MHz": -0.08, "axial_b_MHz": {"HSE06": -0.07, "DD-PBE0": -0.07, "r²SCAN": -0.07, "PBEsol": -0.08}, "principal_values_in_HSE06_MHz": [-0.26, -0.09, 0.0], "axis_of_b_in_HSE06": "0.19 0.02 0.98", "quadrupole_coupling_eQVzz/h_MHz": {"HSE06": -26.9, "DD-PBE0": -26.7, "r²SCAN": -26.1, "PBEsol": -25.0}, "η_in_HSE06": 0.96}, {"nucleus": "¹⁷O", "count": 1, "place_Å": "0.13 -1.60 -3.08", "from_the_nearest_atom_with_the_most_spin_Å": 2.03, "neighbours": "1 O at 2.03 Å and 3 Hf at 2.08 to 2.22 Å", "spin_on_each_atom": {"HSE06": 0.386, "DD-PBE0": 0.387, "r²SCAN": 0.384, "PBEsol": 0.38}, "spin_in_its_sphere_in_HSE06": {"s": 0.009, "p": 0.338}, "isotropic_a_MHz": {"HSE06": -52.5, "DD-PBE0": -49.6, "r²SCAN": -69.9, "PBEsol": -34.4}, "core's_part_of_a_in_HSE06_MHz": 56.8, "axial_b_MHz": {"HSE06": -65.5, "DD-PBE0": -65.4, "r²SCAN": -64.7, "PBEsol": -61.5}, "principal_values_in_HSE06_MHz": [-183, 13.3, 12.6], "axis_of_b_in_HSE06": "-0.31 0.75 0.58", "quadrupole_coupling_eQVzz/h_MHz": {"HSE06": -4.21, "DD-PBE0": -4.23, "r²SCAN": -4.14, "PBEsol": -4.0}, "η_in_HSE06": 0.33}, {"nucleus": "¹⁷⁷Hf", "count": 1, "place_Å": "1.09 0.24 -3.49", "from_the_nearest_atom_with_the_most_spin_Å": 2.12, "neighbours": "8 O at 2.05 to 2.33 Å", "spin_on_each_atom": {"HSE06": -0.015, "DD-PBE0": -0.015, "r²SCAN": -0.014, "PBEsol": -0.01}, "spin_in_its_sphere_in_HSE06": {"s": -0.001, "p": -0.001, "d": -0.015}, "isotropic_a_MHz": {"HSE06": -26.4, "DD-PBE0": -25.6, "r²SCAN": -24.8, "PBEsol": -20.4}, "axial_b_MHz": {"HSE06": -0.6, "DD-PBE0": -0.59, "r²SCAN": -0.59, "PBEsol": -0.5}, "principal_values_in_HSE06_MHz": [-27.6, -26.0, -25.5], "axis_of_b_in_HSE06": "0.73 0.42 -0.53"}, {"nucleus": "¹⁷⁷Hf", "count": 1, "place_Å": "0.67 -1.87 -0.94", "from_the_nearest_atom_with_the_most_spin_Å": 2.18, "neighbours": "8 O at 2.06 to 2.31 Å", "spin_on_each_atom": {"HSE06": -0.013, "DD-PBE0": -0.012, "r²SCAN": -0.011, "PBEsol": -0.009}, "spin_in_its_sphere_in_HSE06": {"s": -0.001, "p": -0.001, "d": -0.012}, "isotropic_a_MHz": {"HSE06": -20.6, "DD-PBE0": -19.9, "r²SCAN": -18.8, "PBEsol": -15.9}, "axial_b_MHz": {"HSE06": -0.72, "DD-PBE0": -0.69, "r²SCAN": -0.68, "PBEsol": -0.53}, "principal_values_in_HSE06_MHz": [-22.0, -20.3, -19.4], "axis_of_b_in_HSE06": "0.38 -0.45 0.81"}, {"nucleus": "¹⁷O", "count": 1, "place_Å": "-1.04 2.23 -1.14", "from_the_nearest_atom_with_the_most_spin_Å": 2.53, "neighbours": "3 Hf at 2.04 to 2.15 Å", "spin_on_each_atom": {"HSE06": 0.031, "DD-PBE0": 0.032, "r²SCAN": 0.037, "PBEsol": 0.044}, "spin_in_its_sphere_in_HSE06": {"s": 0.001, "p": 0.027}, "isotropic_a_MHz": {"HSE06": -7.64, "DD-PBE0": -7.4, "r²SCAN": -9.59, "PBEsol": -5.98}, "core's_part_of_a_in_HSE06_MHz": 4.55, "axial_b_MHz": {"HSE06": -5.72, "DD-PBE0": -5.82, "r²SCAN": -6.71, "PBEsol": -7.28}, "principal_values_in_HSE06_MHz": [-19.1, -1.95, -1.89], "axis_of_b_in_HSE06": "-0.54 0.82 0.20", "quadrupole_coupling_eQVzz/h_MHz": {"HSE06": 1.03, "DD-PBE0": 0.98, "r²SCAN": 0.78, "PBEsol": 0.63}, "η_in_HSE06": 0.82}, {"nucleus": "¹⁷⁷Hf", "count": 1, "place_Å": "-1.78 -2.42 -3.12", "from_the_nearest_atom_with_the_most_spin_Å": 3.16, "neighbours": "7 O at 2.05 to 2.25 Å", "spin_on_each_atom": {"HSE06": -0.006, "DD-PBE0": -0.006, "r²SCAN": -0.006, "PBEsol": -0.004}, "spin_in_its_sphere_in_HSE06": {"d": -0.006}, "isotropic_a_MHz": {"HSE06": -10.7, "DD-PBE0": -10.4, "r²SCAN": -11.1, "PBEsol": -9.5}, "axial_b_MHz": {"HSE06": -0.4, "DD-PBE0": -0.38, "r²SCAN": -0.39, "PBEsol": -0.33}, "principal_values_in_HSE06_MHz": [-11.5, -10.4, -10.2], "axis_of_b_in_HSE06": "0.79 0.61 -0.06"}, {"nucleus": "¹⁷O", "count": 1, "place_Å": "-0.63 -3.97 -3.79", "from_the_nearest_atom_with_the_most_spin_Å": 4.43, "neighbours": "3 Hf at 2.05 to 2.10 Å", "spin_on_each_atom": {"HSE06": 0.017, "DD-PBE0": 0.018, "r²SCAN": 0.022, "PBEsol": 0.028}, "spin_in_its_sphere_in_HSE06": {"s": 0.001, "p": 0.015}, "isotropic_a_MHz": {"HSE06": -5.16, "DD-PBE0": -5.13, "r²SCAN": -6.71, "PBEsol": -4.98}, "core's_part_of_a_in_HSE06_MHz": 2.4, "axial_b_MHz": {"HSE06": -3.06, "DD-PBE0": -3.17, "r²SCAN": -3.86, "PBEsol": -4.5}, "principal_values_in_HSE06_MHz": [-11.3, -2.17, -2.03], "axis_of_b_in_HSE06": "0.47 0.88 0.05", "quadrupole_coupling_eQVzz/h_MHz": {"HSE06": -0.87, "DD-PBE0": -0.84, "r²SCAN": -0.7, "PBEsol": -0.62}, "η_in_HSE06": 0.93}], "agreement_between_methods": {"about": "Each is against HSE06. The overlap is 1 − Σ|s − s′|/Σ(|s| + |s′|) over all atoms, and is 1 where their spins are the same. The counts and the mean are over the shells above that have a principal value of 5 MHz or more in HSE06, and the mean is of the changes' sizes, in the principal value whose axis lies nearest to that of HSE06's largest. DD-PBE0 has nearly HSE06's share of exact exchange in this host, so their agreement is little test.", "DD-PBE0": {"overlap_of_the_atoms'_spins": 0.99, "shells_with_the_same_sign_of_a": "7 of 7", "same_strongest_shell": true, "mean_change_in_the_largest_principal_value_percent": 2}, "r²SCAN": {"overlap_of_the_atoms'_spins": 0.97, "shells_with_the_same_sign_of_a": "7 of 7", "same_strongest_shell": true, "mean_change_in_the_largest_principal_value_percent": 12}, "PBEsol": {"overlap_of_the_atoms'_spins": 0.93, "shells_with_the_same_sign_of_a": "7 of 7", "same_strongest_shell": true, "mean_change_in_the_largest_principal_value_percent": 17}}, "host_crystal": {"space_group": "P2_1/c", "primitive_cell_Å": ["5.1136 0.0000 -0.0068", "0.0000 5.1816 0.0000", "-0.8647 0.0000 5.2237"], "supercell_matrix": [[-1, 2, -1], [1, 2, 1], [2, -1, -1]], "nearest_image_Å": 12.4}, "run_times": ["a rough start in PBEsol or PBEsol+U, an HSE06 relaxation, and the couplings in HSE06 and then in the three other methods, in VASP (145 atoms): 11,559 s on 16 vCPUs (AMD EPYC)."]}